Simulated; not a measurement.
{"formula": "Sr2PrPaBi4", "space_group": "P2/m", "property": "refractive index and optical absorption", "method": {"name": "r²SCAN+rVV10 by independent particles, moved to HSE06's gap, without excitons, local fields, phonons or spin–orbit coupling", "program": "our DFT code", "known_error": "We have no test with 4f electrons held in the core, and in our tests on 54 other crystals with direct gaps over 1.2 eV, it missed the refractive index measured below the gap by 3% on average."}, "notes": ["The remaining notes are on the crystal's structure and ground state.", "Few compounds of Pa have been made, so a missing competing phase is likelier than usual.", "Pr is calculated as trivalent, with its 4f electrons held in the core, so their moment and levels are left out. Its PAW file is pslibrary's, regenerated with an added f projector that was set by agreement with VASP.", "Without spin–orbit coupling, the gap in r²SCAN+rVV10 of a compound of Pb, Bi or Po can be far wider than the real one, as it is in PbTe and Bi₂Te₃."], "caution": "Some of these results are doubtful; see the notes after them.", "structure": {"cell": {"a": 8.004, "b": 4.648, "c": 8.131, "beta": 109.1}, "sites": [["Sr", "1a", 0, 0, 0], ["Sr", "1e", 0.5, 0.5, 0], ["Pr", "1f", 0, 0.5, 0.5], ["Pa", "1g", 0.5, 0, 0.5], ["Bi", "2m", 0.2565, 0, 0.7301], ["Bi", "2n", 0.269, 0.5, 0.275]], "relaxed_in": "r²SCAN+rVV10", "starting_structure": "a calculated one from the Alexandria database"}, "values": {"refractive_index_at_long_wavelengths": 4.28, "electronic_permittivity": 18.3, "refractive_index_at_589_nm": 3.25, "refractive_index_at_589_nm_by_polarisation": {"perpendicular to the bc plane": 3.06, "along b": 3.4, "along c": 3.34}, "birefringence_at_long_wavelengths": 0.488, "birefringence_at_589_nm": 0.333, "abbe_number": null, "onset_of_direct_absorption_at_1_per_μm_eV": 0.43, "onset_above_band_gap_eV": 0.08, "onset_of_direct_absorption_at_10_per_μm_eV": 1.01, "direct_absorption_at_589_nm_per_μm": 44, "efficiency_of_an_ideal_solar_cell_0.5_μm_thick_by_direct_absorption_percent": 7.3}, "ground_state": {"method": "r²SCAN+rVV10", "program": "our DFT code", "energy_above_hull_meV_per_atom": 12, "magnetic_order_without_4f_moments": "none"}, "notes_on_the_results": {"notes": ["Every transition is moved down by 0.02 eV, which makes the least direct gap 0.36 eV, as in HSE06. That is also its band gap.", "The transition across r²SCAN+rVV10's least direct gap, at Γ, is weak: its Kane energy 2|p|²/m is 0.30 eV, as a mean over polarisations. The first transition at that point whose mean Kane energy is 1 eV or more lies 0.71 eV higher.", "Some polarisation reaches 1 per μm at 0.40 eV, and at 0.73 eV all of them do, a spread of 0.33 eV. The first polarisation lies at 51° from a and the last at 12° from c, 70° apart.", "Up to 7 eV, the mean ε₂, smoothed by 0.1 eV, has peaks of 20 at 1.4 eV and 12 at 4.6 eV.", "Light of 589 nm lies above the direct gap, so the index there is the real part of a complex one, which we haven't tested and which can change fast with the wavelength. The mean index doesn't rise from 656 nm to 486, where it is 3.42 and 2.40, so it has no Abbe number.", "Sunlight (AM1.5G) offers 67.5 mA/cm² above the band gap of 0.36 eV, of which a film 500 nm thick on a mirror, with no reflection at its front, absorbs 65.2. With only the radiative loss of a perfect absorber with that gap, a film's efficiency would be 7.3%.", "With Pa and Bi, spin–orbit coupling could lower the edge by anything from almost nothing to about 1.2 eV, and no value from this spectrum is corrected for that. If p, d or f levels of Pa and Bi form a band edge, spin–orbit coupling mixes them, which can brighten a weak or forbidden transition, though not one that parity forbids, and can shrink the spread between polarisations. The 4f electrons of Pr are held in the core, so every transition from or to them is missing, and the real crystal can absorb light below these onsets. r²SCAN+rVV10 misplaces the f levels of Pa, so the transitions from or to them are unreliable.", "Spin–orbit coupling, which is left out, may take much of so narrow a gap or invert it, which would make this spectrum's edge false.", "The onsets share the error of HSE06's gap. We have no test on a narrow gap among heavy atoms with 4f electrons in the core, and in our tests on 56 compounds of Tl, Pb or Bi, HSE06 without spin–orbit coupling missed the measured gap by 0.5 eV on average, and was usually too wide.", "The remaining notes are on the crystal's structure and ground state.", "A further run in VASP shows that spin–orbit coupling may open, close or invert a gap in the ground state."]}, "run_times": {"this_property": ["Our DFT code, HSE06 single point with band energies (8 atoms, 54 k-points, bands at 7 k-points): 4.9 min on 16 vCPUs (Intel Xeon).", "Our DFT code, r²SCAN+rVV10 single point with independent-particle optics (8 atoms, 120 k-points, 60-point k-mesh for the optics, 128 bands, k·p interpolation between the k-points): 1.7 min on 4 vCPUs (Intel Xeon).", "Our DFT code, r²SCAN+rVV10 single point with independent-particle optics (8 atoms, 120 k-points, 1 k-point for the optics, 39 empty bands): 83 s on 4 vCPUs (Intel Xeon).", "Together these used 91 vCPU-minutes."]}}